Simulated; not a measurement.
{"formula": "UIrGe2", "space_group": "Immm", "property": "altermagnetism and spin splitting", "method": {"name": "r²SCAN", "program": "dft", "known_error": "Its classing of a given order agreed with a second analysis for all 137 antiferromagnets in our tests, so it is as sure as the calculated order and structure."}, "notes": ["The values leave out spin–orbit coupling.", "The remaining notes are on the crystal's structure and ground state.", "A partly filled 5f shell has several states in r²SCAN, and a calculation can end in one that is up to 0.1 eV per atom above the lowest, with another gap and another ranking of the magnetic orders. In our tests, r²SCAN's volumes for metals with moments on uranium ran from 4% too small to 7% too large.", "The moments on uranium are the spins alone, without the orbital moment, which opposes the spin and is usually as large or larger. The real moments on uranium, and their order, may be quite different, and in many such metals they vanish.", "DFT can miss strong correlation in the 5f bands of uranium, so the real states at the Fermi level may be quite different.", "r²SCAN can give a metal moments that are too large, or that the real one lacks, and can choose the wrong order."], "caution": "The crystal's structure or ground state is in some doubt; see the notes after the results.", "values": {"is_altermagnet": false, "largest_spin_moment_within_a_sphere_μB": 2.44}, "structure": {"cell": {"a": 4.303, "b": 8.834, "c": 16.218}, "sites": [["U", "4g", 0, 0.2444, 0], ["U", "4i", 0, 0, 0.2067], ["Ir", "8l", 0, 0.2486, 0.3555], ["Ge", "4i", 0, 0, 0.4249], ["Ge", "4j", 0.5, 0, 0.0751], ["Ge", "8l", 0, 0.3436, 0.2003]], "relaxed_in": "r²SCAN", "starting_structure": "a calculated one from the Materials Project"}, "ground_state": {"method": "r²SCAN", "program": "dft", "energy_above_hull_meV_per_atom": 0, "magnetic_order": "antiferromagnetic"}, "notes_on_the_results": {"notes": ["In the calculated order, spins are opposed in half of the U1–U2 pairs at 3.99 Å and in all of the U1–U1 pairs at 4.30 Å. An element's sites are numbered as they come in the structure. The real crystal's pattern can be another.", "It isn't an altermagnet, since a translation takes one spin's atoms to the other's, which makes the two spins' bands the same at every k-point. None of the orders that were searched is one.", "The remaining notes are on the crystal's structure and ground state.", "In its magnetic order, a distortion strains the crystal by up to 0.7% and shifts atoms by up to 0.05 Å, which is averaged out in the structure that is given."]}}